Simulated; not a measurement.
{"formula": "C8H6Cl2LiN2O5", "space_group": "P-1", "property": "Bader charges", "method": {"name": "r²SCAN+rVV10, with Bader's analysis of the density", "program": "our DFT code", "known_error": "In our tests on over 100 crystals, our DFT code's and VASP's mean charges of an element differed by 0.01 e in the median, and by about 0.3 e at most, in perchlorates, where our DFT code's match a calculation with all the electrons."}, "notes": ["Sites are numbered by element in the order of the structure's list, and are given only where an element's atoms differ by 0.05 e or more.", "A Bader charge is not an oxidation state: in a salt it's usually smaller, and in an alloy it also counts how the atoms share the space.", "Our own script averages the atoms' charges, and gives any maximum of the density on a bond between two like atoms of a non-metal or metalloid to those atoms."], "caution": "The crystal's structure or ground state is in some doubt; see the notes after the results.", "values": {"mean_charges_e": {"Li": 0.91, "C": 0.55, "O": -1.25, "N": -1.27, "H": 0.63, "Cl": -0.14}, "charges_of_unlike_sites_e": {"C1": 0.11, "C2": 0.11, "C3": 1.04, "C4": 1.01, "C5": 0.11, "C6": 0.96, "C7": 0.11, "C8": 0.96, "O1": -1.27, "O2": -1.29, "O3": -1.22, "O4": -1.27, "O5": -1.2}, "mean_basin_volumes_Å3": {"Li": 3.1, "C": 8.1, "O": 18.9, "N": 20.8, "H": 2.0, "Cl": 28.0}}, "structure": {"cell": {"a": 7.745, "b": 7.88, "c": 10.285, "alpha": 94.23, "beta": 106.7, "gamma": 109.37}, "sites": [["Li", "2i", 0.1489, 0.3182, 0.0084], ["C", "2i", 0.1282, 0.3397, 0.4033], ["C", "2i", 0.1711, 0.4045, 0.5401], ["C", "2i", 0.2416, 0.4369, 0.3213], ["C", "2i", 0.3309, 0.5767, 0.6138], ["C", "2i", 0.3939, 0.6129, 0.3912], ["C", "2i", 0.4259, 0.1458, 0.4017], ["C", "2i", 0.4358, 0.6794, 0.5304], ["C", "2i", 0.4874, 0.7127, 0.3063], ["O", "2i", 0.1269, 0.8362, 0.0576], ["O", "2i", 0.1943, 0.5391, 0.9393], ["O", "2i", 0.2066, 0.3744, 0.1991], ["O", "2i", 0.3197, 0.1804, 0.006], ["O", "2i", 0.3706, 0.6346, 0.7386], ["N", "2i", 0.3155, 0.0034, 0.3403], ["N", "2i", 0.4433, 0.2134, 0.7696], ["H", "2i", 0.1809, 0.9476, 0.023], ["H", "2i", 0.1826, 0.6487, 0.98], ["H", "2i", 0.1907, 0.8731, 0.1573], ["H", "2i", 0.2356, 0.5659, 0.86], ["H", "2i", 0.3766, 0.1903, 0.9322], ["H", "2i", 0.4266, 0.2342, 0.0929], ["Cl", "2i", 0.0353, 0.2892, 0.6321], ["Cl", "2i", 0.0628, 0.8566, 0.6825]], "relaxed_in": "r²SCAN+rVV10", "starting_structure": "a measured one from the Crystallography Open Database"}, "ground_state": {"method": "r²SCAN+rVV10", "program": "our DFT code", "energy_above_hull_meV_per_atom": 311, "magnetic_order": "none"}, "notes_on_the_results": {"notes": ["The basins leave out 2% of the cell, where the density is under 0.001 electrons per bohr³.", "The remaining notes are on the crystal's structure and ground state.", "In our tests on crystals of molecules, so narrow a gap in r²SCAN+rVV10 was typically 25 to 40% narrower than HSE06's, which may itself be too narrow."]}, "run_times": {"this_property": ["Our DFT code, r²SCAN+rVV10 single point with Bader charges (48 atoms, 80 k-points): 68 s on 16 vCPUs (Intel Xeon)."]}}